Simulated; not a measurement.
{"formula": "La2Ir2Ge2C", "space_group": "C2/m", "property": "orbital make-up of the electronic states", "method": {"name": "r²SCAN, with Löwdin's projections of the states", "program": "our DFT code", "known_error": "In our tests on 61 crystals, our DFT code and VASP agreed within 0.05 eV on a centre and 1 point on a share nine times in ten, but another choice of orbitals often changes a share by 10 to 60% of itself, and typically moves a centre by 0.1 eV, or by 0.3 for an early metal's d and 0.7 for a metal's p."}, "notes": ["Our DFT code projects the states on free atoms' orbitals, made orthogonal by Löwdin's method, and our own script averages over energy, so counts and shares are approximate.", "A shell's centre is the mean energy of the middle 80% of its filled states, over all its element's atoms, and its marks are the means around their 10% and 90% points. Its count includes its share of the bonds, so a formally empty shell has one too.", "Energies are from the Fermi level, and states are counted down to −12 eV, or −17 for La 5d, Ge 4s, Ge 4p and C 2p. A shell may have gaps between its marks, so its centre is a mean and needn't be a level. Weight in a distant band can pull a mark far out, and the centre too.", "Densities of states are of both spins, and are converged to about 5%, except beside narrow peaks and in dips. Those at the Fermi level are averaged over about 0.1 eV, so beside a steep edge they take in its tail.", "The rest of the states lies in shells that aren't named, such as most elements' outer s, or in no orbital, as between the atoms. Most metals' empty p shells aren't projected on, so their neighbours' counts and shares take in part of that weight.", "The d shell of La is wide enough to take in part of the neighbours' states, so its weight in the filled states and at the Fermi level can be too high.", "The f shell of La is empty in the free atom, so its count is mixed in from other states, and its weight in the filled states and at the Fermi level depends much on the projection.", "These states are calculated without spin–orbit coupling, which would split Ir 5d."], "values": {"filled_shells": {"La 5d": {"electrons_per_atom": 2.1, "centre_eV": -2.87, "lower_mark_eV": null, "upper_mark_eV": -0.4}, "La 4f": {"electrons_per_atom": 0.2, "centre_eV": -2.0, "lower_mark_eV": -5.6, "upper_mark_eV": -0.2}, "Ir 5d": {"electrons_per_atom": 7.7, "centre_eV": -3.78, "lower_mark_eV": -6.3, "upper_mark_eV": -1.5}, "Ge 4s": {"electrons_per_atom": 1.4, "centre_eV": -9.13, "lower_mark_eV": -10.2, "upper_mark_eV": -4.0}, "Ge 4p": {"electrons_per_atom": 2.8, "centre_eV": -3.34, "lower_mark_eV": -5.6, "upper_mark_eV": -1.0}, "C 2p": {"electrons_per_atom": 3.0, "centre_eV": -5.07, "lower_mark_eV": -6.8, "upper_mark_eV": -1.6}}, "states_at_the_fermi_level_per_eV_per_atom": 0.59, "mean_states_per_eV_per_atom_in_ranges_from_the_fermi_level": {"−1.5 to 0 eV": 0.42, "−0.3 to 0 eV": 0.43, "0 to 0.3 eV": 0.53, "0 to 1.5 eV": 0.57}, "shares_at_the_fermi_level_percent": {"La 5d": 38, "Ir 5d": 26, "Ge 4p": 16, "La 4f": 7, "C 2p": 6, "Ge 4s": 2, "the rest": 6}, "states_at_the_fermi_level_per_eV_per_atom_of_its_element": {"La 5d": 0.79, "La 4f": 0.14, "Ir 5d": 0.53, "Ge 4s": 0.033, "Ge 4p": 0.32, "C 2p": 0.24}}, "structure": {"cell": {"a": 11.458, "b": 4.184, "c": 7.274, "beta": 127.48}, "sites": [["La", "4i", 0.4372, 0, 0.6954], ["Ir", "4i", 0.1868, 0, 0.0695], ["Ge", "4i", 0.1736, 0, 0.7135], ["C", "2a", 0, 0, 0]], "relaxed_in": "r²SCAN", "starting_structure": "a calculated one from the Alexandria database"}, "ground_state": {"method": "r²SCAN", "program": "our DFT code", "energy_above_hull_meV_per_atom": 5, "magnetic_order": "none"}, "notes_on_the_results": {"notes": ["Part of La 5d lies far down, among the s bands, which pull its lower mark down to −8.3 eV, so that isn't given as a value.", "Within 1.5 eV of the Fermi level the density of states, per eV and atom and averaged over about 0.1 eV, is highest (0.86) at the upper end of that range. Within 1.5 eV of the Fermi level it is lowest (0.31) at +0.65 eV."]}, "run_times": {"this_property": ["Our DFT code, r²SCAN single point with density of states (7 atoms, 10×10×10 k-mesh, 18×18×18 k-mesh for the density of states): 72 s on 16 vCPUs (AMD EPYC)."]}}